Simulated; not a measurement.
{"formula": "Ba2CrWO6", "space_group": "I4/mmm", "property": "infrared spectrum", "method": {"name": "r²SCAN+U (U = 1 eV on Cr and 3 eV on W), from the harmonic vibrations at Γ and the Born charges, with those charges from Berry phases, and with the electronic permittivity in HSE06", "program": "dft", "known_error": "In our tests of r²SCAN on 200 measured infrared and Raman lines of 41 crystals, half of the frequencies were within 1.6% and nine in ten within 7%, soft ones worst, but no intensity was compared with a measurement; none of those tests was on a magnet."}, "notes": ["In our tests HSE06's electronic permittivity was 5% below the measured one in MnO, and 7 to 25% below PBEsol+U's in four oxides.", "By symmetry, the optical modes are 2A1g + 2B1g + B2g + 3Eg, seen in Raman spectra alone; 4A2u + 5Eu, seen in infrared spectra alone; and A2g + B1u, seen in neither.", "Only a few kinds of bond are examined in naming a mode's motion, so it may also stretch others.", "The magnetic order has less symmetry than the atoms, and the modes are averaged over its domains, so any splitting that it causes is left out.", "The lines are at their harmonic, transverse frequencies. Stability away from Γ wasn't calculated. Intensities are areas, averaged over directions and for a mole of the formula as it's written. A relative one has the largest as 100, and is null where symmetry forbids the line. Brackets give the direction of the field that is absorbed. Only the main shares of the kinetic energy are given.", "The values leave out spin–orbit coupling.", "The remaining notes are on the crystal's structure and ground state.", "In our tests on oxides, the gap in r²SCAN with a U missed measured ones by 0.5 eV on average, and was about as often too wide as too narrow.", "r²SCAN+U can choose the wrong magnetic order, or give one to a crystal that really has none."], "caution": "The crystal's structure or ground state is in some doubt; see the notes after the results.", "values": {"infrared_active_lines": 9, "strongest_line_cm-1": 594, "its_intensity_km_per_mol": 3340, "total_intensity_km_per_mol": 11039, "highest_polar_longitudinal_frequency_cm-1": 735, "lines": [{"frequency_cm-1": 84, "symmetry": "A2g", "relative_intensity": null, "raman_active": false, "kinetic_energy": "O 100%"}, {"frequency_cm-1": 91, "symmetry": "Eg", "relative_intensity": null, "raman_active": true, "kinetic_energy": "O 64%, Ba 36%"}, {"frequency_cm-1": 96, "symmetry": "B1g", "relative_intensity": null, "raman_active": true, "kinetic_energy": "Ba 100%"}, {"frequency_cm-1": 109, "symmetry": "A2u (∥ c)", "relative_intensity": 16, "raman_active": false, "kinetic_energy": "Ba 50%, W 26%, O 24%"}, {"frequency_cm-1": 121, "symmetry": "Eu (⊥ c)", "relative_intensity": 9, "raman_active": false, "kinetic_energy": "Ba 54%, W 26%"}, {"frequency_cm-1": 133, "symmetry": "Eg", "relative_intensity": null, "raman_active": true, "kinetic_energy": "Ba 64%, O 36%"}, {"frequency_cm-1": 166, "symmetry": "A2u (∥ c)", "relative_intensity": 7, "raman_active": false, "kinetic_energy": "Cr 90%"}, {"frequency_cm-1": 212, "symmetry": "Eu (⊥ c)", "relative_intensity": 39, "raman_active": false, "kinetic_energy": "O 89%"}, {"frequency_cm-1": 256, "symmetry": "B1u", "relative_intensity": null, "raman_active": false, "kinetic_energy": "O 100%"}, {"frequency_cm-1": 295, "symmetry": "Eu (⊥ c)", "relative_intensity": 35, "raman_active": false, "kinetic_energy": "W 40%, Cr 38%, O 21%"}, {"frequency_cm-1": 317, "symmetry": "Eu (⊥ c)", "relative_intensity": 47, "raman_active": false, "kinetic_energy": "O 65%, Cr 34%"}, {"frequency_cm-1": 323, "symmetry": "A2u (∥ c)", "relative_intensity": 40, "raman_active": false, "kinetic_energy": "O 62%, W 38%"}, {"frequency_cm-1": 409, "symmetry": "Eg", "relative_intensity": null, "raman_active": true, "kinetic_energy": "O 100%"}, {"frequency_cm-1": 437, "symmetry": "B1g", "relative_intensity": null, "raman_active": true, "kinetic_energy": "O 100%"}, {"frequency_cm-1": 546, "symmetry": "A2u (∥ c)", "relative_intensity": 37, "raman_active": false, "kinetic_energy": "O 94%", "motion": "stretches W–O"}, {"frequency_cm-1": 577, "symmetry": "A1g", "relative_intensity": null, "raman_active": true, "kinetic_energy": "O 100%", "motion": "stretches W–O"}, {"frequency_cm-1": 594, "symmetry": "Eu (⊥ c)", "relative_intensity": 100, "raman_active": false, "kinetic_energy": "O 97%", "motion": "stretches W–O and Cr–O"}, {"frequency_cm-1": 606, "symmetry": "B2g", "relative_intensity": null, "raman_active": true, "kinetic_energy": "O 100%", "motion": "stretches W–O and Cr–O"}, {"frequency_cm-1": 804, "symmetry": "A1g", "relative_intensity": null, "raman_active": true, "kinetic_energy": "O 100%", "motion": "stretches W–O and Cr–O"}]}, "structure": {"cell": {"a": 5.611, "c": 8.773}, "sites": [["Ba", "4d", 0, 0.5, 0.25], ["Cr", "2a", 0, 0, 0], ["W", "2b", 0, 0, 0.5], ["O", "4e", 0, 0, 0.2809], ["O", "8h", 0.2566, 0.2566, 0]], "relaxed_in": "r²SCAN+U (U = 1 eV on Cr and 3 eV on W)", "starting_structure": "a calculated one from the Alexandria database"}, "ground_state": {"method": "r²SCAN+U", "program": "dft", "energy_above_hull_meV_per_atom": 55, "magnetic_order": "antiferromagnetic"}, "notes_on_the_results": {"notes": ["The Born charges, as means over directions and each element's atoms, are 2.85 for Ba, 2.42 for Cr, 7.83 for W and −2.66 for O. A line's dipole needn't follow from the mean Born charges, since their principal values run from −4.45 to −1.64 for O.", "The remaining notes are on the crystal's structure and ground state.", "The lowest calculated mixture of competing phases rests on the fitted energy of W, with which that metal's compounds are usually off by 0.1 eV for each of its atoms, and seldom by over 0.3. Alloys and other metal-rich compounds of W are left out in r²SCAN+U, and one of them might lower the mixture."]}, "run_times": {"this_property": ["r²SCAN+U finite-difference Γ-point phonons with their ground state (20 atoms, 96 k-points, spin-polarised): 11 min on 16 vCPUs (Intel Xeon).", "r²SCAN+U single point with Berry-phase polarisation, 16 runs (20 atoms, 245 k-points, spin-polarised): 12 s to 2.7 min each on 16 vCPUs, summing to 15 min.", "HSE06 single point (20 atoms, 32 k-points, spin-polarised): 4.9 min on 16 vCPUs (Intel Xeon).", "HSE06 DFPT permittivity and Born charges with their ground state (20 atoms, 32 k-points, further k-points of its own for the field's response, spin-polarised): 6.8 min on 32 vCPUs (Intel Xeon).", "Together these used 12 vCPU-hours."]}}